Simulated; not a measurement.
{"formula": "ZrNI", "space_group": "Pmmn", "property": "Seebeck coefficient against doping and temperature", "of": {"carriers": "electrons"}, "method": {"name": "Boltzmann equation at a constant relaxation time, on r²SCAN's bands with spin–orbit coupling and without rVV10", "program": "The DFT code and BoltzTraP2 26.3.1", "known_error": "In our only tests with gaps over 1 eV in r²SCAN, on three oxides and TiCoSb, whose gaps reach 2.2 eV, it fell short of all 14 measured coefficients, typically by a third. Our checks add no k-points between the lines that a note describes, so a value can occasionally be off by several times what they show, above all where many bands cross near an edge, as in a supercell."}, "notes": ["Each mass is that of one parabolic band with as many electrons and the same conductivity or Seebeck coefficient.", "While one sign of carrier conducts, the coefficient depends on how the relaxation time changes with energy, and not on its length. The second set of values has scattering in proportion to the density of states, which in doped crystals missed measurements by more, nearly always falling short, and sometimes had the wrong sign.", "The highest power factor is sought among the dopings of 10¹⁷ to 10²¹ per cm³ that give the coefficient the carriers' own sign, and leave the Fermi level within 0.5 eV of the gap.", "Doping only moves the Fermi level in the static crystal's bands, which is crude at 10²¹ per cm³. Phonon drag and polarons are left out, and whether the crystal can be so doped or so heated isn't calculated.", "The remaining notes are on the crystal's structure and ground state.", "The gap in r²SCAN+rVV10 is typically 20 to 30% too narrow, by our tests.", "With spin–orbit coupling a gap in r²SCAN+rVV10 is usually too narrow, so it needn't be nearer the real one than the gap without."], "caution": "Some of these results are doubtful; see the notes after them.", "values": {"net_doping_per_cm3": [1e+18, 1e+19, 1e+20, 1e+21], "seebeck_coefficient_microvolt_per_K": {"300 K": [-477, -279, -90, null], "600 K": [-537, -339, -144, null], "900 K": [-573, -374, -178, null]}, "seebeck_coefficient_with_scattering_by_density_of_states_microvolt_per_K": {"300 K": [-473, -275, -85, null], "600 K": [-530, -332, -135, null], "900 K": [-562, -364, -166, null]}, "seebeck_coefficient_by_axis_microvolt_per_K": {"a": {"300 K": [-477, -278, -89, null], "600 K": [-536, -338, -142, null], "900 K": [-571, -373, -176, null]}, "b": {"300 K": [-478, -279, -91, null], "600 K": [-538, -340, -145, null], "900 K": [-574, -376, -179, null]}, "c": {"300 K": [null, -328, -127, null], "600 K": [-590, -392, -191, null], "900 K": [null, null, null, null]}}, "conductivity_over_relaxation_time_1e18_per_ohm_m_s": {"300 K": [0.06, 0.59, 5.7, null], "600 K": [0.057, 0.57, 5.5, null], "900 K": [0.054, 0.54, 5.2, null]}, "conductivity_over_relaxation_time_by_axis_1e18_per_ohm_m_s": {"a": {"300 K": [0.087, 0.86, 8.3, null], "600 K": [0.082, 0.82, 7.9, null], "900 K": [0.078, 0.78, 7.5, null]}, "b": {"300 K": [0.092, 0.92, 8.8, null], "600 K": [0.088, 0.88, 8.5, null], "900 K": [0.085, 0.84, 8.2, null]}, "c": {"300 K": [null, 8.2e-06, 0.00011, null], "600 K": [1.1e-06, 1.2e-05, 0.00014, null], "900 K": [2.3e-06, null, null, null]}}, "undoped_seebeck_coefficient_microvolt_per_K": {"900 K": -102}, "undoped_seebeck_coefficient_with_scattering_by_density_of_states_microvolt_per_K": {"900 K": -295}, "undoped_seebeck_coefficient_by_axis_microvolt_per_K": {"a": {"900 K": 110}, "b": {"900 K": -577}, "c": {"900 K": 1056}}, "undoped_conductivity_over_relaxation_time_1e18_per_ohm_m_s": {"900 K": 0.00061}, "undoped_conductivity_over_relaxation_time_by_axis_1e18_per_ohm_m_s": {"a": {"900 K": 0.0011}, "b": {"900 K": 0.00068}, "c": {"900 K": 8.3e-05}}, "undoped_carriers_of_each_sign_per_cm3": {"900 K": 6400000000000000.0}, "fermi_level_above_the_conduction_band_bottom_eV": {"300 K": [-0.09, -0.03, 0.07, null], "600 K": [-0.22, -0.1, 0.06, null], "900 K": [-0.36, -0.18, 0.03, null]}, "conductivity_mass_in_electron_masses": {"300 K": [0.47, 0.48, 0.49, null], "600 K": [0.5, 0.5, 0.51, null], "900 K": [0.52, 0.52, 0.54, null]}, "seebeck_mass_in_electron_masses": {"300 K": [0.88, 0.86, 0.68, null], "600 K": [0.7, 0.69, 0.62, null], "900 K": [0.62, 0.61, 0.57, null]}, "highest_power_factor_over_relaxation_time_1e10_W_per_m_K2_s": {"300 K": 6.1, "600 K": 12, "900 K": 17}, "doping_at_that_power_factor_per_cm3": {"300 K": 4e+19, "600 K": 7e+19, "900 K": 1e+20}, "seebeck_coefficient_at_that_power_factor_microvolt_per_K": {"300 K": -168, "600 K": -172, "900 K": -171}, "gap_of_these_bands_eV": 1.51}, "structure": {"origin_choice": 2, "cell": {"a": 3.746, "b": 4.1, "c": 9.475}, "sites": [["Zr", "2a", 0.25, 0.25, 0.0902], ["N", "2b", 0.25, 0.75, 0.0246], ["I", "2b", 0.25, 0.75, 0.6668]], "relaxed_in": "r²SCAN+rVV10", "starting_structure": "a calculated one from the Materials Project"}, "ground_state": {"method": "r²SCAN+rVV10", "program": "dft", "energy_above_hull_meV_per_atom": 0, "magnetic_order": "none"}, "notes_on_the_results": {"notes": ["The bands have a gap of 1.51 eV, against a gap of 1.67 eV without spin–orbit coupling.", "Within 0.3 eV of their bottom, the conduction bands have minima at Γ (one valley).", "The sums count the calculated bands' states within 1.2 eV of the band edges, with BoltzTraP2's limit on the Fermi function's argument (fd._FD_XMAX) set to 60. For the second set, our script finds the mean squared velocity at each energy in bins of 0.005 meV, on up to eight randomly shifted k-meshes.", "BoltzTraP2 interpolated the bands from 482 k-points that symmetry leaves distinct, and misses further points near the edges by about 1 meV. The crystal's lattice planes lie up to 9.5 Å apart, so each k-point near a band edge was put on a line of 12 across the zone, at right angles to those planes. As a check, the sums were repeated with lines of half as many, and with a Fourier series that is smoother from one line to the next, each time with other random shifts. That changes the given tables of Seebeck coefficients and conductivities by 5% or less, with a coefficient's size taken as at least 86 μV/K and at most 500. Any that it changes by over 5%, or doesn't give, is null, as is an axis's coefficient wherever its conductivity is. So is any mass or power factor that rests on one, or itself changes by over 10%, or whose best doping isn't settled.", "The undoped values hang on the gap, and the coefficient above all on the assumption that electrons and holes have the same relaxation time. At 900 K they hold only for a perfect crystal, since a real one's defects can outnumber so few carriers. At 300 and 600 K so few carriers cross the gap that they aren't given.", "A Seebeck coefficient is also null where the Fermi level would lie over 0.5 eV beyond the gap, which wasn't calculated.", "The values without an axis are for grains of all orientations side by side. It can conduct under 5% as well along c as it does at best, so the coefficient there is of little use."]}, "run_times": {"this_property": ["r²SCAN single point, 2 runs (6 atoms): 5 s (60 k-points) and 8 s (252 k-points) on 4 vCPUs (AMD EPYC).", "r²SCAN single point with band energies, 2 runs (6 atoms, 60 k-points): 6 s (bands at 4 k-points) and 8 s (bands at 102 k-points) on 4 vCPUs (AMD EPYC).", "r²SCAN+SOC single point with band energies, 3 runs (6 atoms, 60 k-points): from 10 s (bands at 56 k-points) to 25 s (bands at 127 k-points) on 16 vCPUs (Intel Xeon), summing to 47 s.", "r²SCAN+SOC single point with band energies (6 atoms, 60 k-points, bands at 222 k-points): 70 s on 4 vCPUs (Intel Xeon).", "BoltzTraP2, band interpolation and Boltzmann transport, 3 runs (6 atoms, 6 bands): from 10 s to 11 s (both of those: 482 irreducible k-points) on 4 vCPUs (Intel Xeon), summing to 32 s.", "BoltzTraP2, band interpolation and search for valleys (6 atoms, 6 bands, 266 irreducible k-points): 3 s on 4 vCPUs (AMD EPYC).", "Together these used 21 vCPU-minutes."]}}